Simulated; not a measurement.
{"formula": "BaSnF4", "space_group": "Amm2", "property": "relaxed structure and formation energy", "method": {"name": "r²SCAN", "program": "dft", "known_error": "On oxides and halides in our tests, it missed measured formation enthalpies by 0.07 eV per atom and volumes by 1% on average. Its competing phases and elements may have used any of our builds. Put on one zero, their energies agreed within 0.13 meV per atom in nine of ten, but about one magnetic run in fifty ended in another state."}, "notes": ["A learned potential took the relaxation's first steps, and DFT finished it. No distortion of lower symmetry was looked for, except any that an order of spins or orbitals brings, so the crystal may be unstable against one.", "The values with spin–orbit coupling rest on a further run, with no atom moved. All the others leave it out.", "The hull is built from a list of measured and predicted phases of these elements, in the same method. Most of those were relaxed by a learned potential and then loosely by DFT, which in a few left the potential's cell as it was.", "The formation energy is relative to bcc Ba, grey Sn and F₂ molecules.", "The gap of a halide in r²SCAN is typically 25 to 35% too narrow, by our tests."], "structure": {"cell": {"a": 5.755, "b": 6.34, "c": 6.282}, "sites": [["Ba", "2a", 0, 0, 0], ["Sn", "2b", 0.5, 0, 0.4591], ["F", "8f", 0.2573, 0.2108, 0.2873]], "relaxed_in": "r²SCAN", "before_relaxation": {"source": "a calculated one from the Alexandria database", "space_group": "Amm2", "cell": {"a": 5.949, "b": 6.276, "c": 6.366}, "sites": [["Ba", "2a", 0, 0, 0], ["Sn", "2b", 0.5, 0, 0.4514], ["F", "8f", 0.2576, 0.2208, 0.2783]]}}, "values": {"formation_energy_eV_per_atom": -3.259, "energy_above_hull_meV_per_atom": 79, "cohesive_energy_eV_per_atom": 4.73, "band_gap_eV": 3.51, "gap_is_direct": false, "least_direct_gap_eV": 4.64, "density_g_per_cm3": 4.81, "volume_Å3_per_atom": 19.1, "magnetic_order": "none", "formation_energy_with_spin_orbit_eV_per_atom": -3.253, "band_gap_with_spin_orbit_eV": 3.5, "least_direct_gap_with_spin_orbit_eV": 4.62, "dimensions_of_bonding": 3, "is_polar": true, "nearest_neighbours_Å": {"Sn–F": 2.21, "Ba–F": 2.69}, "neighbours": {"Ba": "8 F (4 at 2.69 and 4 at 2.71 Å) [distorted BaF₈ cube]", "Sn": "4 F at 2.21 Å [SnF₄, all to one side, with angles of 74, 78 and 122°]", "F": "1 Sn at 2.21 Å and 2 Ba at 2.69 and 2.71 Å"}, "lowest_mixture_of_other_formulas": [{"formula": "BaSn2F6", "space_group": "P-1", "share_of_atoms": 0.75, "formation_energy_eV_per_atom": -3.021, "structure_is_by_analogy": true}, {"formula": "BaF2", "space_group": "Fm-3m", "share_of_atoms": 0.25, "formation_energy_eV_per_atom": -4.183, "structure_is_from": "the Materials Project"}], "energy_above_that_mixture_meV_per_atom": 53}, "measured": ["Measured on BaSnF4 (tetragonal, P4/nmm): density 5.15 g/cm³ (X-ray density)."], "notes_on_the_results": {"notes": ["Through its 8 F, Ba shares edges with 4 Ba and 2 Sn, and corners with 4 Sn. Through its 4 F, Sn shares edges with 2 Ba, and corners with 4 Ba.", "The crystal lies 79 meV per atom above another structure of this formula, one from the Materials Project in space group P4/nmm. That structure has a formation energy of −3.338 eV per atom and 17.4 Å³ per atom, and is listed with 12 atoms in its primitive cell. On its own mesh of k-points, that structure's gap is 4.0 eV in r²SCAN. The Materials Project or the COD lists a sample in that space group.", "No moments survive from a start with parallel spins.", "The band gap is indirect, from the zone-boundary point k = (0.5, 1, 0) to the zone-boundary point k = (0.5, 0, 0). The least direct gap lies at the zone-boundary point k = (0, 0.5, 0.5). Here k is in the reciprocal axes of the conventional cell."]}, "run_times": {"relaxation_and_ground_state": ["The learned potential PET-MAD, first guess at the structure, which DFT may not use (6 atoms): 10 s on 4 vCPUs (Intel Xeon).", "r²SCAN single point, 3 runs (6 atoms): from 4 s (60 k-points) to 18 s (360 k-points) on 4 vCPUs (AMD EPYC), summing to 32 s.", "r²SCAN relaxation (6 atoms, 96 k-points, 7 steps): 14 s on 4 vCPUs (AMD EPYC).", "r²SCAN single point with band energies, 3 runs (6 atoms, 72 k-points): from 5 s (bands at 17 k-points) to 12 s (bands at 109 k-points) on 4 vCPUs (AMD EPYC), summing to 24 s.", "r²SCAN+SOC single point with band energies (6 atoms, 60 k-points, bands at 11 k-points): 12 s on 4 vCPUs (AMD EPYC).", "Together these used 6.1 vCPU-minutes."]}}